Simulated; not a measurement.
{"formula": "NaYbP2S6", "space_group": "P-1", "property": "a lanthanide's 4f levels, the gap with them, and whether a valence holds", "method": {"name": "r²SCAN+U on the 4f shell, starting from the crystal as relaxed in r²SCAN", "program": "our DFT code", "settings": {"U": 5, "valence": 3}, "run_in": "r²SCAN+U, with Yb³⁺ and U = 5 eV", "in_general": "The crystal is recalculated, unmoved, with U on the 4f electrons, their spins usually parallel, without spin–orbit coupling or multiplets. Gaps are mostly too narrow: at U = 5 eV, EuO gets 0.3 eV in its measured cell, against 0.9 measured (Steeneken, arXiv:1203.6771), and less if relaxed without U. Trivalent ions' 4f levels lie too low against anions' states (empty ones by 1.5–2.5 eV in four oxides), widening Ce³⁺'s gaps. Our DFT code or VASP gives the states and their weights on the 4f shell, and our own scripts steer the shell to its valence and read the levels from those weights.", "caveats": ["This method tends to put a trivalent ion's 4f levels too low against an anion's states. At U = 5 eV, measured gaps put that error at 1.5 to 2.5 eV for the empty levels of four oxides. Filled levels seem at least as far off, and the error may be different beside other anions.", "The ground state's runs didn't search the filling of the open d or f shell, so a state of lower energy, perhaps with a gap, may have been missed.", "The U of 5 eV was chosen here among published values, partly by the measured gaps of the lanthanides' sesquioxides, which may have included this crystal."]}, "values": {"band_gap_with_the_4f_electrons_by_r²SCAN+U_in_eV": 0.32, "position_of_the_highest_filled_4f_level_by_r²SCAN+U_in_eV": -5.7, "position_of_the_lowest_empty_4f_level_by_r²SCAN+U_in_eV": 0.3, "whether_the_4f_shell_keeps_its_valence_in_r²SCAN+U": true}, "structure": {"cell": {"a": 6.935, "b": 7.127, "c": 9.165, "alpha": 86.99, "beta": 87.95, "gamma": 88.47}, "sites": [["Na", "2i", 0.0333, 0.1053, 0.2174], ["Yb", "2i", 0.4785, 0.6182, 0.2474], ["P", "2i", 0.1501, 0.5366, 0.5281], ["P", "2i", 0.4343, 0.8907, 0.9355], ["S", "2i", 0.1497, 0.533, 0.7482], ["S", "2i", 0.2062, 0.7958, 0.0605], ["S", "2i", 0.2012, 0.7886, 0.427], ["S", "2i", 0.33, 0.3355, 0.4476], ["S", "2i", 0.3572, 0.3161, 0.0636], ["S", "2i", 0.3686, 0.0192, 0.7426]], "relaxed_in": "r²SCAN", "starting_structure": "a measured one from the Crystallography Open Database"}, "notes_on_the_results": {"notes": ["4f levels: our DFT code calculated the crystal again in r²SCAN+U, with U − J = 5 eV on Yb's 4f electrons, which are in the valence, without spin–orbit coupling and without moving an atom. It started Yb as Yb³⁺, 4f¹³, with all 4f spins parallel. Its U acts on the neutral atom's orbitals, made orthogonal to their neighbours'.", "The shell keeps that count. Its empty orbitals take 0.06 electrons more, by mixing with the neighbours' states.", "The highest filled 4f level is centred 5.7 eV below the top of the filled states that are less than half 4f, and the lowest empty one 0.3 eV above that top. This method tends to put a trivalent ion's 4f levels too low against an anion's states. At U = 5 eV, measured gaps put that error at 1.5 to 2.5 eV for the empty levels of four oxides. Filled levels seem at least as far off, and the error may be different beside other anions.", "Band gap with the 4f electrons: 0.32 eV, from states that are 1% 4f to states that are 96% 4f. Between the states that are less than half 4f, it is about 2.9 eV.", "The spin moment on Yb, by Hirshfeld's partition, is 0.96 μB, and the net spin moment 1.00 μB per formula unit. By Hund's rules the free ion has an orbital moment too, which is left out here, and which adds to the spin, for J = 7/2 and gJ = 4.00 μB.", "Which orbitals start filled was chosen by a search in PBEsol+U, which doesn't prove that no filling is lower.", "That search and a first r²SCAN+U run were in our DFT code. The final run began from the first one's filling, and was free to descend from it to a nearby lower state.", "Our comparisons with measurement were made on an earlier build, with other PAW data, and haven't been repeated on this one."]}, "run_times": {"this_calculation": ["Our DFT code, r²SCAN+U ground state and band edges, after a search of 4f occupations in PBEsol+U (20 atoms, 32 k-points, spin-polarised): 12 min on 16 vCPUs (Intel Xeon).", "Our DFT code, r²SCAN+U ground state and band edges, from the first run's 4f occupations (20 atoms, 32 k-points, spin-polarised): 37 s on 16 vCPUs (Intel Xeon).", "Together these used 3.4 vCPU-hours."]}}